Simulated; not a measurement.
{"formula": "Sr2InNbO6", "space_group": "P2_1/c", "property": "surface energy and band edges", "of": {"face": "(0 1 0)", "termination": "O, with O at 0.11 Å and Sr at 1.13 Å beneath it as cut"}, "method": {"name": "r²SCAN on a slab, with HSE06 for the band edges that are marked so", "program": "dft", "known_error": "In our tests on ten faces, ionisation energies were on average 0.4 eV off in HSE06 and 0.8 in r²SCAN, and up to 1.1 and 1.7 too low (MgO), and seven faces' affinities 0.3 and 0.4 eV off on average, and up to 0.9 and 1.2; the surface energy is untested."}, "notes": ["The band edges are the crystal's own, and leave out the face's states in the gap.", "The cut breaks 12.9 Sr–O (2.65 to 2.78 Å), 4.3 In–O (2.16 Å) and 4.3 Nb–O (1.99 Å) bonds per nm², besides 4.3 Sr–O (3.18 Å) contacts, for the two new faces together.", "The slab is bare and stoichiometric. A learned potential (PET-OMat) chose its cut and starting positions, from which r²SCAN relaxed it, with its middle held. A reconstruction may have been missed.", "The remaining notes are on the crystal's structure and ground state.", "In a wide-gap oxide of Ti, V, Nb, Ta, Mo or W, the gap in r²SCAN is typically 0 to 15% below the measured edge of absorption, by our tests."], "caution": "Some of these results are doubtful; see the notes after them.", "structure": {"cell": {"a": 5.734, "b": 5.769, "c": 9.947, "beta": 125.29}, "sites": [["Sr", "4e", 0.2435, 0.0303, 0.7496], ["In", "2a", 0, 0, 0], ["Nb", "2d", 0.5, 0, 0.5], ["O", "4e", 0.1909, 0.206, 0.4646], ["O", "4e", 0.2579, 0.7257, 0.4623], ["O", "4e", 0.33, 0.0162, 0.2605]], "relaxed_in": "r²SCAN", "starting_structure": "a measured one from the Crystallography Open Database", "slab": {"atoms": 60, "thickness_A": 17.3, "surface_cell": {"a": 5.73, "b": 8.12, "gamma": 89.9}}}, "values": {"surface_energy_J_per_m2": 1.29, "ionisation_energy_eV": 6.84, "electron_affinity_eV": 2.62, "ionisation_energy_hse06_eV": 7.56, "electron_affinity_hse06_eV": 2.28, "gap_at_face_eV": 3.02, "filled_surface_states_above_valence_top_eV": 0.9, "empty_surface_states_below_conduction_bottom_eV": 0.3, "tensile_surface_stress_averaged_over_directions_N_per_m": 0.7, "outer_atoms_move_out_from_slab_middle_A": {"O": -0.28}}, "ground_state": {"method": "r²SCAN", "program": "dft", "energy_above_hull_meV_per_atom": 0, "magnetic_order": "none"}, "notes_on_the_results": {"notes": ["The surface stress isn't converged with thickness: a thinner slab gives 0.3 N/m.", "Another cut of this face gives 1.41 J/m².", "The remaining notes are on the crystal's structure and ground state.", "Learned potentials relaxed some other structures of this formula and put them higher, and DFT didn't calculate them, so one may still be lower."]}, "run_times": {"this_property": ["The learned potential PET-OMat, first guess at the structure, which DFT may not use (20 atoms): 10 s on 4 vCPUs (AMD EPYC).", "The learned potential PET-OMat, screening and relaxations of candidate slabs, 4 runs (at most 128 atoms): from 69 s (1 face) to 8.8 min (14 faces) on 16 vCPUs (Intel Xeon), summing to 14 min.", "r²SCAN relaxation in a fixed cell, 8 runs (cell with vacuum): from 32 s (40 atoms, 9 k-points, 7 steps) to 65 s (60 atoms, 6 k-points, 9 steps) on 16 vCPUs (AMD EPYC), summing to 5.9 min.", "r²SCAN single point, 10 runs (cell with vacuum): from 18 s (40 atoms, 9 k-points) to 52 s (60 atoms, 16 k-points) on 16 vCPUs (AMD EPYC), summing to 6.3 min.", "r²SCAN single point, 6 runs: from 10 s (20 atoms, 48 k-points) to 43 s (40 atoms, 6 k-points, cell with vacuum) on 4 vCPUs (AMD EPYC), summing to 2.8 min.", "r²SCAN single point with band energies, 4 runs (60 atoms, cell with vacuum): from 82 s (12 k-points, bands at 22 k-points) to 2.0 min (12 k-points, bands at 29 k-points) on 16 vCPUs (AMD EPYC), summing to 6.8 min.", "r²SCAN single point with band energies, 2 runs (20 atoms, bands at 1 k-point): 11 s (24 k-points) and 13 s (36 k-points) on 4 vCPUs (AMD EPYC).", "HSE06 single point with band energies (20 atoms, 24 k-points, bands at 5 k-points): 30 s on 16 vCPUs (AMD EPYC).", "HSE06 single point, 4 runs (40 atoms, cell with vacuum): from 11 min to 14 min (both of those: 6 k-points) on 16 vCPUs (AMD EPYC), summing to 49 min.", "Together these used 22 vCPU-hours.", "These runs were for 4 cuts of its faces together."]}}